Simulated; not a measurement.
{"material": "amorphous Zn₀.₉Ga₀.₁O₁.₀₅ on 4H-SiC", "family": "amorphous insulators on GaN and silicon carbide", "design": {"channel": "4H-SiC", "host": "Zn", "guest": "Ga", "share": 0.1, "nitrogen": 0}, "what": "one periodic stack of amorphous Zn₀.₉Ga₀.₁O₁.₀₅ and 4H-SiC(0001), with two interfaces", "formula": "Ga6Zn57C120H24O78Si120", "method": "Quenched from the melt with the learned potential PET-MAD, and partly relaxed in r²SCAN with the channel's inner planes held. The barriers use this stack's line-up, HSE06 edges for the channel, and dielectric-dependent PBE0 edges for the vibrating glass. The channel is two mirrored halves, whose backs are capped with hydrogen and face each other across a gap.", "check_against_measurements": {"summary": "Barriers for holes were compared with 18 photoemission values from three groups, mostly of simple oxides on GaN. A change of insulator within one group's values was 0.63 eV off, against 1.03 eV for predicting no change, but among the metal oxides alone it was hardly better than predicting no change. Barriers for electrons failed the same check (1.6 eV off, no better than no change), and oxynitrides, the interface's own dipole and the other properties are unchecked.", "properties": {"barrier for holes": {"bar": "missed, with an error in a change of 0.63 eV, where 0.5 was allowed and predicting no change gives 1.03", "least_change_taken_as_resolved": "0.65 eV"}}, "failed": {"barrier for electrons": "an error in a change of 1.63 eV, against a bar of 0.50 and 1.60 for predicting no change"}}, "known_limit": "Against 12 measured cases on GaN and SiC, ten of this method's conduction edges were within about 0.8 eV, as often high as low. MgO's was about 3 eV too low, and that of an oxide of Al and Ti 1.5 eV too high. So a change in the barrier for electrons between insulators was no better than predicting none.", "caveats": ["By our own rule, a cell is partly crystallised if its cations' strongest Bragg peak is over half a perfect crystal's. Glassy ones have 0.15 to 0.4 of it, and some lie between.", "The hybrid's gaps of these glasses can miss those of real films by about 2 eV either way. Silica's is 9.9 eV against a measured 8.9 (Afanas'ev and Stesmans, 2000), and MgO's barriers on GaN are 2.3 eV for holes and 0.1 for electrons, against a measured 1.2 and 2.8 (Supardan and colleagues, 2019)."], "quench_ps": 14.7, "partly_crystallised": false, "strongest_bragg_peak_of_the_cations": 0.264, "barriers_ev": {"electrons": -1.491, "holes": 1.34}, "r2scan_gap_at_one_k_point_ev": 1.22, "largest_force_left_ev_angstrom": 0.103, "structure_from_learned_potential": {"lattice_angstrom": [[9.228, 5.328, 0.0], [-9.228, 5.328, 0.0], [0.0, 0.0, 47.863]], "sites_fractional": [["Si", 0.9999, 0.5034, 0.5738], ["Si", 0.1669, 0.8376, 0.5737], ["Si", 0.9985, 0.0022, 0.5736], ["Si", 0.1687, 0.3374, 0.5728], ["Si", 0.3339, 0.6698, 0.5726], ["Si", 0.3325, 0.1705, 0.5728], ["Si", 0.5012, 0.506, 0.5722], ["Si", 0.6679, 0.8367, 0.5726], ["Si", 0.4998, 0.0061, 0.5727], ["Si", 0.6658, 0.3356, 0.5726], ["Si", 0.8343, 0.6712, 0.5728], ["Si", 0.8346, 0.1698, 0.5733], ["C", 0.1668, 0.67, 0.5602], ["C", 0.3328, 0.0038, 0.5597], ["C", 0.1656, 0.1689, 0.56], ["C", 0.3336, 0.5032, 0.5593], ["C", 0.5006, 0.8377, 0.56], ["C", 0.4996, 0.3367, 0.5597], ["C", 0.6679, 0.6705, 0.5592], ["C", 0.8337, 0.0031, 0.5598], ["C", 0.6683, 0.1701, 0.5597], ["C", 0.8333, 0.5027, 0.5601], ["C", 0.0009, 0.837, 0.5599], ["C", 0.0011, 0.3366, 0.5603], ["Si", 0.1665, 0.6672, 0.5204], ["Si", 0.333, 0.0005, 0.5202], ["Si", 0.1662, 0.1668, 0.5203], ["Si", 0.3332, 0.5004, 0.5199], ["Si", 0.5001, 0.8341, 0.5202], ["Si", 0.4998, 0.3338, 0.5201], ["Si", 0.667, 0.6673, 0.5199], ["Si", 0.8334, 0.0005, 0.5202], ["Si", 0.6671, 0.1672, 0.5201], ["Si", 0.8334, 0.5004, 0.5203], ["Si", 0.0002, 0.834, 0.5203], ["Si", 0.0001, 0.3339, 0.5204], ["C", 0.1667, 0.5, 0.5069], ["C", 0.3333, 0.8333, 0.5069], ["C", 0.1667, 1.0, 0.5069], ["C", 0.3333, 0.3333, 0.5069], ["C", 0.5, 0.6667, 0.5069], ["C", 0.5, 0.1667, 0.5069], ["C", 0.6667, 0.5, 0.5069], ["C", 0.8333, 0.8333, 0.5069], ["C", 0.6667, 1.0, 0.5069], ["C", 0.8333, 0.3333, 0.5069], ["C", 0.0, 0.6667, 0.5069], ["C", 0.0, 0.1667, 0.5069], ["Si", 0.1667, 0.5, 0.4673], ["Si", 0.3333, 0.8333, 0.4673], ["Si", 0.1667, 1.0, 0.4673], ["Si", 0.3333, 0.3333, 0.4673], ["Si", 0.5, 0.6667, 0.4673], ["Si", 0.5, 0.1667, 0.4673], ["Si", 0.6667, 0.5, 0.4673], ["Si", 0.8333, 0.8333, 0.4673], ["Si", 0.6667, 1.0, 0.4673], ["Si", 0.8333, 0.3333, 0.4673], ["Si", 0.0, 0.6667, 0.4673], ["Si", 0.0, 0.1667, 0.4673], ["C", 0.1667, 0.6667, 0.4542], ["C", 0.3333, 0.0, 0.4542], ["C", 0.1667, 0.1667, 0.4542], ["C", 0.3333, 0.5, 0.4542], ["C", 0.5, 0.8333, 0.4542], ["C", 0.5, 0.3333, 0.4542], ["C", 0.6667, 0.6667, 0.4542], ["C", 0.8333, 0.0, 0.4542], ["C", 0.6667, 0.1667, 0.4542], ["C", 0.8333, 0.5, 0.4542], ["C", 0.0, 0.8333, 0.4542], ["C", 0.0, 0.3333, 0.4542], ["Si", 0.1667, 0.6667, 0.4147], ["Si", 0.3333, 0.0, 0.4147], ["Si", 0.1667, 0.1667, 0.4147], ["Si", 0.3333, 0.5, 0.4147], ["Si", 0.5, 0.8333, 0.4147], ["Si", 0.5, 0.3333, 0.4147], ["Si", 0.6667, 0.6667, 0.4147], ["Si", 0.8333, 0.0, 0.4147], ["Si", 0.6667, 0.1667, 0.4147], ["Si", 0.8333, 0.5, 0.4147], ["Si", 0.0, 0.8333, 0.4147], ["Si", 0.0, 0.3333, 0.4147], ["C", 1.0, 0.5, 0.4017], ["C", 0.1667, 0.8333, 0.4017], ["C", 0.0, 0.0, 0.4017], ["C", 0.1667, 0.3333, 0.4017], ["C", 0.3333, 0.6667, 0.4017], ["C", 0.3333, 0.1667, 0.4017], ["C", 0.5, 0.5, 0.4017], ["C", 0.6667, 0.8333, 0.4017], ["C", 0.5, 1.0, 0.4017], ["C", 0.6667, 0.3333, 0.4017], ["C", 0.8333, 0.6667, 0.4017], ["C", 0.8333, 0.1667, 0.4017], ["Si", 1.0, 0.5, 0.3621], ["Si", 0.1667, 0.8333, 0.3621], ["Si", 0.0, 0.0, 0.3621], ["Si", 0.1667, 0.3333, 0.3621], ["Si", 0.3333, 0.6667, 0.3621], ["Si", 0.3333, 0.1667, 0.3621], ["Si", 0.5, 0.5, 0.3621], ["Si", 0.6667, 0.8333, 0.3621], ["Si", 0.5, 1.0, 0.3621], ["Si", 0.6667, 0.3333, 0.3621], ["Si", 0.8333, 0.6667, 0.3621], ["Si", 0.8333, 0.1667, 0.3621], ["C", 0.1667, 0.6667, 0.349], ["C", 0.3333, 0.0, 0.349], ["C", 0.1667, 0.1667, 0.349], ["C", 0.3333, 0.5, 0.349], ["C", 0.5, 0.8333, 0.349], ["C", 0.5, 0.3333, 0.349], ["C", 0.6667, 0.6667, 0.349], ["C", 0.8333, 0.0, 0.349], ["C", 0.6667, 0.1667, 0.349], ["C", 0.8333, 0.5, 0.349], ["C", 0.0, 0.8333, 0.349], ["C", 0.0, 0.3333, 0.349], ["H", 0.1667, 0.6667, 0.3266], ["H", 0.3333, 0.0, 0.3266], ["H", 0.1667, 0.1667, 0.3266], ["H", 0.3333, 0.5, 0.3266], ["H", 0.5, 0.8333, 0.3266], ["H", 0.5, 0.3333, 0.3266], ["H", 0.6667, 0.6667, 0.3266], ["H", 0.8333, 0.0, 0.3266], ["H", 0.6667, 0.1667, 0.3266], ["H", 0.8333, 0.5, 0.3266], ["H", 0.0, 0.8333, 0.3266], ["H", 0.0, 0.3333, 0.3266], ["Si", 0.0005, 0.505, 0.9998], ["Si", 0.1632, 0.8337, 0.9999], ["Si", 0.9999, 0.0019, 0.9991], ["Si", 0.1668, 0.3389, 0.0006], ["Si", 0.3374, 0.6735, 0.999], ["Si", 0.3344, 0.1684, 0.9993], ["Si", 0.4969, 0.5028, 0.0004], ["Si", 0.6667, 0.838, 0.0002], ["Si", 0.5011, 0.0007, 0.0016], ["Si", 0.6661, 0.3344, 0.0001], ["Si", 0.8304, 0.6693, 0.9996], ["Si", 0.8355, 0.1698, 0.0008], ["C", 0.1683, 0.6698, 0.0126], ["C", 0.3322, 0.0015, 0.0125], ["C", 0.1686, 0.1705, 0.0123], ["C", 0.3326, 0.5046, 0.0132], ["C", 0.5003, 0.8357, 0.014], ["C", 0.4991, 0.3353, 0.0126], ["C", 0.6648, 0.6687, 0.0128], ["C", 0.8347, 0.0028, 0.0132], ["C", 0.6672, 0.1687, 0.0135], ["C", 0.8324, 0.5024, 0.0126], ["C", 0.998, 0.8344, 0.013], ["C", 0.0007, 0.338, 0.0133], ["Si", 0.1671, 0.6672, 0.0523], ["Si", 0.3328, 0.0002, 0.0525], ["Si", 0.1671, 0.1673, 0.0522], ["Si", 0.3332, 0.5011, 0.0526], ["Si", 0.4999, 0.8334, 0.0529], ["Si", 0.4996, 0.3335, 0.0525], ["Si", 0.6666, 0.6671, 0.0525], ["Si", 0.8336, 0.0003, 0.0525], ["Si", 0.6669, 0.167, 0.0528], ["Si", 0.8333, 0.5005, 0.0524], ["Si", 0.9994, 0.8333, 0.0524], ["Si", 0.0002, 0.3343, 0.0527], ["C", 0.1667, 0.5, 0.0656], ["C", 0.3333, 0.8333, 0.0656], ["C", 0.1667, 1.0, 0.0656], ["C", 0.3333, 0.3333, 0.0656], ["C", 0.5, 0.6667, 0.0656], ["C", 0.5, 0.1667, 0.0656], ["C", 0.6667, 0.5, 0.0656], ["C", 0.8333, 0.8333, 0.0656], ["C", 0.6667, 1.0, 0.0656], ["C", 0.8333, 0.3333, 0.0656], ["C", 0.0, 0.6667, 0.0656], ["C", 0.0, 0.1667, 0.0656], ["Si", 0.1667, 0.5, 0.1052], ["Si", 0.3333, 0.8333, 0.1052], ["Si", 0.1667, 1.0, 0.1052], ["Si", 0.3333, 0.3333, 0.1052], ["Si", 0.5, 0.6667, 0.1052], ["Si", 0.5, 0.1667, 0.1052], ["Si", 0.6667, 0.5, 0.1052], ["Si", 0.8333, 0.8333, 0.1052], ["Si", 0.6667, 1.0, 0.1052], ["Si", 0.8333, 0.3333, 0.1052], ["Si", 0.0, 0.6667, 0.1052], ["Si", 0.0, 0.1667, 0.1052], ["C", 0.1667, 0.6667, 0.1184], ["C", 0.3333, 0.0, 0.1184], ["C", 0.1667, 0.1667, 0.1184], ["C", 0.3333, 0.5, 0.1184], ["C", 0.5, 0.8333, 0.1184], ["C", 0.5, 0.3333, 0.1184], ["C", 0.6667, 0.6667, 0.1184], ["C", 0.8333, 0.0, 0.1184], ["C", 0.6667, 0.1667, 0.1184], ["C", 0.8333, 0.5, 0.1184], ["C", 0.0, 0.8333, 0.1184], ["C", 0.0, 0.3333, 0.1184], ["Si", 0.1667, 0.6667, 0.1578], ["Si", 0.3333, 0.0, 0.1578], ["Si", 0.1667, 0.1667, 0.1578], ["Si", 0.3333, 0.5, 0.1578], ["Si", 0.5, 0.8333, 0.1578], ["Si", 0.5, 0.3333, 0.1578], ["Si", 0.6667, 0.6667, 0.1578], ["Si", 0.8333, 0.0, 0.1578], ["Si", 0.6667, 0.1667, 0.1578], ["Si", 0.8333, 0.5, 0.1578], ["Si", 0.0, 0.8333, 0.1578], ["Si", 0.0, 0.3333, 0.1578], ["C", 1.0, 0.5, 0.1709], ["C", 0.1667, 0.8333, 0.1709], ["C", 0.0, 0.0, 0.1709], ["C", 0.1667, 0.3333, 0.1709], ["C", 0.3333, 0.6667, 0.1709], ["C", 0.3333, 0.1667, 0.1709], ["C", 0.5, 0.5, 0.1709], ["C", 0.6667, 0.8333, 0.1709], ["C", 0.5, 1.0, 0.1709], ["C", 0.6667, 0.3333, 0.1709], ["C", 0.8333, 0.6667, 0.1709], ["C", 0.8333, 0.1667, 0.1709], ["Si", 1.0, 0.5, 0.2104], ["Si", 0.1667, 0.8333, 0.2104], ["Si", 0.0, 0.0, 0.2104], ["Si", 0.1667, 0.3333, 0.2104], ["Si", 0.3333, 0.6667, 0.2104], ["Si", 0.3333, 0.1667, 0.2104], ["Si", 0.5, 0.5, 0.2104], ["Si", 0.6667, 0.8333, 0.2104], ["Si", 0.5, 1.0, 0.2104], ["Si", 0.6667, 0.3333, 0.2104], ["Si", 0.8333, 0.6667, 0.2104], ["Si", 0.8333, 0.1667, 0.2104], ["C", 0.1667, 0.6667, 0.2236], ["C", 0.3333, 0.0, 0.2236], ["C", 0.1667, 0.1667, 0.2236], ["C", 0.3333, 0.5, 0.2236], ["C", 0.5, 0.8333, 0.2236], ["C", 0.5, 0.3333, 0.2236], ["C", 0.6667, 0.6667, 0.2236], ["C", 0.8333, 0.0, 0.2236], ["C", 0.6667, 0.1667, 0.2236], ["C", 0.8333, 0.5, 0.2236], ["C", 0.0, 0.8333, 0.2236], ["C", 0.0, 0.3333, 0.2236], ["H", 0.1667, 0.6667, 0.246], ["H", 0.3333, 0.0, 0.246], ["H", 0.1667, 0.1667, 0.246], ["H", 0.3333, 0.5, 0.246], ["H", 0.5, 0.8333, 0.246], ["H", 0.5, 0.3333, 0.246], ["H", 0.6667, 0.6667, 0.246], ["H", 0.8333, 0.0, 0.246], ["H", 0.6667, 0.1667, 0.246], ["H", 0.8333, 0.5, 0.246], ["H", 0.0, 0.8333, 0.246], ["H", 0.0, 0.3333, 0.246], ["O", 0.4991, 0.0189, 0.607], ["Zn", 0.6145, 0.5702, 0.8197], ["Zn", 0.4792, 0.2608, 0.7836], ["Zn", 0.0884, 0.9237, 0.6923], ["O", 0.8109, 0.7192, 0.7196], ["O", 0.5566, 0.8513, 0.8693], ["O", 0.5844, 0.7485, 0.9172], ["O", 0.937, 0.2051, 0.8067], ["Zn", 0.6359, 0.2451, 0.8457], ["Zn", 0.1641, 0.0084, 0.6336], ["O", 0.9998, 0.5052, 0.6079], ["O", 0.0014, 0.5126, 0.9653], ["O", 0.2437, 0.9011, 0.7103], ["O", 0.481, 0.6124, 0.7554], ["Zn", 0.3244, 0.9806, 0.9462], ["Zn", 0.8185, 0.9841, 0.786], ["O", 0.4538, 0.0761, 0.8583], ["O", 0.3535, 0.5074, 0.6517], ["O", 0.1648, 0.348, 0.9658], ["Zn", 0.0042, 0.6804, 0.6351], ["O", 0.407, 0.8427, 0.7586], ["O", 0.6547, 0.3226, 0.9658], ["Zn", 0.6644, 0.015, 0.6305], ["O", 0.0767, 0.83, 0.8396], ["Zn", 0.2716, 0.9135, 0.7538], ["Zn", 0.591, 0.986, 0.7396], ["Zn", 0.0193, 0.59, 0.745], ["O", 0.751, 0.1468, 0.8537], ["O", 0.4852, 0.4981, 0.9659], ["Ga", 0.5281, 0.8544, 0.9414], ["O", 0.7961, 0.632, 0.8047], ["O", 0.937, 0.2504, 0.7073], ["Zn", 0.9944, 0.3466, 0.947], ["O", 0.8246, 0.0313, 0.665], ["Zn", 0.2606, 0.9732, 0.8517], ["O", 0.0581, 0.0395, 0.7194], ["Zn", 0.1498, 0.3769, 0.8918], ["O", 0.614, 0.4845, 0.9181], ["O", 0.6537, 0.6858, 0.6547], ["O", 0.6599, 0.8389, 0.9665], ["O", 0.5026, 0.997, 0.9669], ["Zn", 0.6677, 0.5092, 0.6297], ["O", 0.6345, 0.857, 0.8044], ["O", 0.3397, 0.1644, 0.9635], ["Zn", 0.7713, 0.2149, 0.792], ["O", 0.004, 0.8514, 0.6572], ["Zn", 0.6469, 0.5252, 0.8794], ["Zn", 0.989, 0.7996, 0.8015], ["O", 0.2814, 0.546, 0.805], ["Zn", 0.3197, 0.4271, 0.8333], ["O", 0.8258, 0.6699, 0.9652], ["Zn", 0.5038, 0.3428, 0.9439], ["O", 0.8341, 0.6756, 0.607], ["O", 0.6681, 0.8353, 0.6071], ["O", 0.5675, 0.8465, 0.7118], ["O", 0.6508, 0.0528, 0.9177], ["Ga", 0.3149, 0.3289, 0.6329], ["Zn", 0.6318, 0.5878, 0.7385], ["Zn", 0.9857, 0.6727, 0.9459], ["O", 0.3319, 0.1762, 0.6075], ["O", 0.9604, 0.3469, 0.9072], ["Zn", 0.1426, 0.1565, 0.9454], ["O", 0.836, 0.1694, 0.6078], ["Zn", 0.3415, 0.4392, 0.7734], ["Zn", 0.3981, 0.6889, 0.7275], ["O", 0.3176, 0.1059, 0.7655], ["Zn", 0.882, 0.4614, 0.8915], ["Zn", 0.4207, 0.0314, 0.6894], ["Zn", 0.6393, 0.9582, 0.836], ["Zn", 0.8388, 0.362, 0.6357], ["Ga", 0.5, 0.6791, 0.6301], ["O", 0.3393, 0.6695, 0.607], ["O", 0.1746, 0.3401, 0.6075], ["O", 0.0109, 0.3664, 0.6565], ["Ga", 0.9971, 0.7956, 0.8762], ["O", 0.8401, 0.1829, 0.9667], ["O", 0.7379, 0.4194, 0.8666], ["O", 0.9938, 0.003, 0.6081], ["O", 0.1682, 0.843, 0.608], ["O", 0.6302, 0.4112, 0.7571], ["O", 0.0675, 0.7669, 0.7639], ["Ga", 0.0386, 0.438, 0.6924], ["O", 0.3735, 0.8731, 0.9197], ["O", 0.1747, 0.6845, 0.6544], ["O", 0.1534, 0.1798, 0.6544], ["O", 0.6582, 0.3322, 0.607], ["O", 0.8242, 0.5251, 0.654], ["O", 0.5059, 0.5465, 0.8552], ["Zn", 0.9936, 0.1781, 0.6318], ["Zn", 0.4607, 0.6528, 0.8826], ["Zn", 0.5989, 0.3095, 0.7228], ["O", 0.7679, 0.0987, 0.7603], ["O", 0.0059, 0.005, 0.9655], ["O", 0.3518, 0.0287, 0.6531], ["Zn", 0.6733, 0.1741, 0.9479], ["Zn", 0.9519, 0.174, 0.8446], ["O", 0.8087, 0.7324, 0.8813], ["Zn", 0.1508, 0.1236, 0.7576], ["O", 0.3561, 0.6844, 0.9646], ["Zn", 0.7836, 0.4719, 0.7849], ["O", 0.5091, 0.8398, 0.6501], ["O", 0.646, 0.2755, 0.8056], ["Zn", 0.8143, 0.1525, 0.8929], ["O", 0.9172, 0.052, 0.8802], ["O", 0.157, 0.9635, 0.8891], ["Zn", 0.1887, 0.7202, 0.6928], ["O", 0.1579, 0.831, 0.9654], ["Zn", 0.5001, 0.983, 0.8872], ["O", 0.158, 0.2934, 0.8567], ["O", 0.437, 0.3963, 0.8046], ["Zn", 0.8075, 0.5883, 0.6905], ["Zn", 0.2105, 0.6945, 0.91], ["Zn", 0.4461, 0.7318, 0.7866], ["O", 0.2037, 0.5681, 0.714], ["Zn", 0.9484, 0.8486, 0.7441], ["O", 0.59, 0.4625, 0.7041], ["Zn", 0.0878, 0.4025, 0.7939], ["O", 0.2233, 0.2701, 0.9144], ["O", 0.0189, 0.6615, 0.9043], ["O", 0.4835, 0.3384, 0.6487], ["Zn", 0.6686, 0.6592, 0.941], ["Zn", 0.1291, 0.1245, 0.8847], ["O", 0.9548, 0.5435, 0.7069], ["O", 0.1453, 0.3024, 0.7621], ["Zn", 0.7394, 0.8657, 0.8872], ["O", 0.9764, 0.9549, 0.7792], ["Ga", 0.5051, 0.1844, 0.6325], ["Zn", 0.8388, 0.8334, 0.6329], ["Zn", 0.3378, 0.8481, 0.6337], ["Zn", 0.6556, 0.8413, 0.6787], ["Zn", 0.7495, 0.1538, 0.6854], ["Zn", 0.9566, 0.2561, 0.7468], ["O", 0.5017, 0.5164, 0.6065], ["O", 0.665, 0.1856, 0.6522], ["O", 0.9404, 0.4255, 0.7715], ["O", 0.2844, 0.5651, 0.9064], ["Zn", 0.0107, 0.1272, 0.6876], ["Zn", 0.4952, 0.4939, 0.6751], ["Zn", 0.1729, 0.5192, 0.6336], ["Zn", 0.3317, 0.5101, 0.9433], ["O", 0.5891, 0.1348, 0.7122]]}, "structure_after_r2scan": {"lattice_angstrom": [[9.228, 5.328, 0.0], [-9.228, 5.328, 0.0], [0.0, 0.0, 47.863]], "sites_fractional": [["Si", 0.9995, 0.5006, 0.5737], ["Si", 0.166, 0.8336, 0.5734], ["Si", 0.9973, 0.9984, 0.5734], ["Si", 0.1682, 0.3343, 0.5724], ["Si", 0.3329, 0.6658, 0.5723], ["Si", 0.3314, 0.1668, 0.5723], ["Si", 0.5, 0.502, 0.5717], ["Si", 0.6662, 0.8328, 0.5726], ["Si", 0.4988, 0.0024, 0.5723], ["Si", 0.6655, 0.3321, 0.5725], ["Si", 0.8333, 0.6682, 0.5731], ["Si", 0.8337, 0.1662, 0.5731], ["C", 0.1663, 0.6669, 0.5601], ["C", 0.3319, 0.0005, 0.5596], ["C", 0.1645, 0.1659, 0.5599], ["C", 0.3329, 0.5001, 0.559], ["C", 0.4995, 0.8344, 0.5599], ["C", 0.4992, 0.3336, 0.5596], ["C", 0.667, 0.6675, 0.5593], ["C", 0.8324, 0.9996, 0.5598], ["C", 0.6675, 0.1669, 0.5596], ["C", 0.8327, 0.5002, 0.5602], ["C", 0.0, 0.8338, 0.56], ["C", 0.0003, 0.3338, 0.5603], ["Si", 0.1664, 0.6666, 0.5204], ["Si", 0.3328, 0.9999, 0.5201], ["Si", 0.166, 0.1662, 0.5202], ["Si", 0.333, 0.4999, 0.5198], ["Si", 0.4999, 0.8336, 0.5202], ["Si", 0.4998, 0.3333, 0.5201], ["Si", 0.6669, 0.6669, 0.52], ["Si", 0.8331, 0.9998, 0.5203], ["Si", 0.6671, 0.1667, 0.5201], ["Si", 0.8333, 0.5001, 0.5204], ["Si", 0.0, 0.8334, 0.5204], ["Si", 1.0, 0.3334, 0.5204], ["C", 0.1667, 0.5, 0.5069], ["C", 0.3333, 0.8333, 0.5069], ["C", 0.1667, 1.0, 0.5069], ["C", 0.3333, 0.3333, 0.5069], ["C", 0.5, 0.6667, 0.5069], ["C", 0.5, 0.1667, 0.5069], ["C", 0.6667, 0.5, 0.5069], ["C", 0.8333, 0.8333, 0.5069], ["C", 0.6667, 1.0, 0.5069], ["C", 0.8333, 0.3333, 0.5069], ["C", 0.0, 0.6667, 0.5069], ["C", 0.0, 0.1667, 0.5069], ["Si", 0.1667, 0.5, 0.4673], ["Si", 0.3333, 0.8333, 0.4673], ["Si", 0.1667, 1.0, 0.4673], ["Si", 0.3333, 0.3333, 0.4673], ["Si", 0.5, 0.6667, 0.4673], ["Si", 0.5, 0.1667, 0.4673], ["Si", 0.6667, 0.5, 0.4673], ["Si", 0.8333, 0.8333, 0.4673], ["Si", 0.6667, 1.0, 0.4673], ["Si", 0.8333, 0.3333, 0.4673], ["Si", 0.0, 0.6667, 0.4673], ["Si", 0.0, 0.1667, 0.4673], ["C", 0.1667, 0.6667, 0.4542], ["C", 0.3333, 0.0, 0.4542], ["C", 0.1667, 0.1667, 0.4542], ["C", 0.3333, 0.5, 0.4542], ["C", 0.5, 0.8333, 0.4542], ["C", 0.5, 0.3333, 0.4542], ["C", 0.6667, 0.6667, 0.4542], ["C", 0.8333, 0.0, 0.4542], ["C", 0.6667, 0.1667, 0.4542], ["C", 0.8333, 0.5, 0.4542], ["C", 0.0, 0.8333, 0.4542], ["C", 0.0, 0.3333, 0.4542], ["Si", 0.1667, 0.6667, 0.4147], ["Si", 0.3333, 0.0, 0.4147], ["Si", 0.1667, 0.1667, 0.4147], ["Si", 0.3333, 0.5, 0.4147], ["Si", 0.5, 0.8333, 0.4147], ["Si", 0.5, 0.3333, 0.4147], ["Si", 0.6667, 0.6667, 0.4147], ["Si", 0.8333, 0.0, 0.4147], ["Si", 0.6667, 0.1667, 0.4147], ["Si", 0.8333, 0.5, 0.4147], ["Si", 0.0, 0.8333, 0.4147], ["Si", 0.0, 0.3333, 0.4147], ["C", 1.0, 0.5, 0.4017], ["C", 0.1667, 0.8333, 0.4017], ["C", 0.0, 0.0, 0.4017], ["C", 0.1667, 0.3333, 0.4017], ["C", 0.3333, 0.6667, 0.4017], ["C", 0.3333, 0.1667, 0.4017], ["C", 0.5, 0.5, 0.4017], ["C", 0.6667, 0.8333, 0.4017], ["C", 0.5, 1.0, 0.4017], ["C", 0.6667, 0.3333, 0.4017], ["C", 0.8333, 0.6667, 0.4017], ["C", 0.8333, 0.1667, 0.4017], ["Si", 1.0, 0.5, 0.3621], ["Si", 0.1667, 0.8333, 0.3621], ["Si", 0.0, 0.0, 0.3621], ["Si", 0.1667, 0.3333, 0.3621], ["Si", 0.3333, 0.6667, 0.3621], ["Si", 0.3333, 0.1667, 0.3621], ["Si", 0.5, 0.5, 0.3621], ["Si", 0.6667, 0.8333, 0.3621], ["Si", 0.5, 1.0, 0.3621], ["Si", 0.6667, 0.3333, 0.3621], ["Si", 0.8333, 0.6667, 0.3621], ["Si", 0.8333, 0.1667, 0.3621], ["C", 0.1667, 0.6667, 0.349], ["C", 0.3333, 0.0, 0.349], ["C", 0.1667, 0.1667, 0.349], ["C", 0.3333, 0.5, 0.349], ["C", 0.5, 0.8333, 0.349], ["C", 0.5, 0.3333, 0.349], ["C", 0.6667, 0.6667, 0.349], ["C", 0.8333, 0.0, 0.349], ["C", 0.6667, 0.1667, 0.349], ["C", 0.8333, 0.5, 0.349], ["C", 0.0, 0.8333, 0.349], ["C", 0.0, 0.3333, 0.349], ["H", 0.1667, 0.6667, 0.3266], ["H", 0.3333, 0.0, 0.3266], ["H", 0.1667, 0.1667, 0.3266], ["H", 0.3333, 0.5, 0.3266], ["H", 0.5, 0.8333, 0.3266], ["H", 0.5, 0.3333, 0.3266], ["H", 0.6667, 0.6667, 0.3266], ["H", 0.8333, 0.0, 0.3266], ["H", 0.6667, 0.1667, 0.3266], ["H", 0.8333, 0.5, 0.3266], ["H", 0.0, 0.8333, 0.3266], ["H", 0.0, 0.3333, 0.3266], ["Si", 0.0004, 0.5009, 0.9995], ["Si", 0.1618, 0.8298, 0.9996], ["Si", 0.9985, 0.9983, 0.999], ["Si", 0.167, 0.3348, 0.0002], ["Si", 0.337, 0.6702, 0.9991], ["Si", 0.3342, 0.1642, 0.9993], ["Si", 0.4973, 0.4995, 0.0004], ["Si", 0.6668, 0.8349, 0.0001], ["Si", 0.5006, 0.997, 0.0015], ["Si", 0.6662, 0.3308, 0.9997], ["Si", 0.8306, 0.6661, 0.9993], ["Si", 0.8347, 0.1659, 0.0006], ["C", 0.1677, 0.6666, 0.0124], ["C", 0.3316, 0.9976, 0.0124], ["C", 0.1682, 0.1671, 0.0121], ["C", 0.3324, 0.5013, 0.0129], ["C", 0.5003, 0.8328, 0.0139], ["C", 0.4994, 0.3322, 0.0124], ["C", 0.6652, 0.666, 0.0127], ["C", 0.8341, 0.9998, 0.0132], ["C", 0.6668, 0.1656, 0.0134], ["C", 0.8326, 0.4994, 0.0123], ["C", 0.9977, 0.8315, 0.0128], ["C", 0.0008, 0.3344, 0.013], ["Si", 0.1669, 0.6666, 0.0522], ["Si", 0.3325, 0.9994, 0.0524], ["Si", 0.1671, 0.1667, 0.0522], ["Si", 0.333, 0.5005, 0.0525], ["Si", 0.4999, 0.8329, 0.0529], ["Si", 0.4997, 0.3329, 0.0524], ["Si", 0.6666, 0.6666, 0.0524], ["Si", 0.8335, 0.9998, 0.0525], ["Si", 0.6668, 0.1664, 0.0527], ["Si", 0.8332, 0.4999, 0.0522], ["Si", 0.9992, 0.8328, 0.0523], ["Si", 0.0003, 0.3337, 0.0526], ["C", 0.1667, 0.5, 0.0656], ["C", 0.3333, 0.8333, 0.0656], ["C", 0.1667, 1.0, 0.0656], ["C", 0.3333, 0.3333, 0.0656], ["C", 0.5, 0.6667, 0.0656], ["C", 0.5, 0.1667, 0.0656], ["C", 0.6667, 0.5, 0.0656], ["C", 0.8333, 0.8333, 0.0656], ["C", 0.6667, 1.0, 0.0656], ["C", 0.8333, 0.3333, 0.0656], ["C", 0.0, 0.6667, 0.0656], ["C", 0.0, 0.1667, 0.0656], ["Si", 0.1667, 0.5, 0.1052], ["Si", 0.3333, 0.8333, 0.1052], ["Si", 0.1667, 1.0, 0.1052], ["Si", 0.3333, 0.3333, 0.1052], ["Si", 0.5, 0.6667, 0.1052], ["Si", 0.5, 0.1667, 0.1052], ["Si", 0.6667, 0.5, 0.1052], ["Si", 0.8333, 0.8333, 0.1052], ["Si", 0.6667, 1.0, 0.1052], ["Si", 0.8333, 0.3333, 0.1052], ["Si", 0.0, 0.6667, 0.1052], ["Si", 0.0, 0.1667, 0.1052], ["C", 0.1667, 0.6667, 0.1184], ["C", 0.3333, 0.0, 0.1184], ["C", 0.1667, 0.1667, 0.1184], ["C", 0.3333, 0.5, 0.1184], ["C", 0.5, 0.8333, 0.1184], ["C", 0.5, 0.3333, 0.1184], ["C", 0.6667, 0.6667, 0.1184], ["C", 0.8333, 0.0, 0.1184], ["C", 0.6667, 0.1667, 0.1184], ["C", 0.8333, 0.5, 0.1184], ["C", 0.0, 0.8333, 0.1184], ["C", 0.0, 0.3333, 0.1184], ["Si", 0.1667, 0.6667, 0.1578], ["Si", 0.3333, 0.0, 0.1578], ["Si", 0.1667, 0.1667, 0.1578], ["Si", 0.3333, 0.5, 0.1578], ["Si", 0.5, 0.8333, 0.1578], ["Si", 0.5, 0.3333, 0.1578], ["Si", 0.6667, 0.6667, 0.1578], ["Si", 0.8333, 0.0, 0.1578], ["Si", 0.6667, 0.1667, 0.1578], ["Si", 0.8333, 0.5, 0.1578], ["Si", 0.0, 0.8333, 0.1578], ["Si", 0.0, 0.3333, 0.1578], ["C", 1.0, 0.5, 0.1709], ["C", 0.1667, 0.8333, 0.1709], ["C", 0.0, 0.0, 0.1709], ["C", 0.1667, 0.3333, 0.1709], ["C", 0.3333, 0.6667, 0.1709], ["C", 0.3333, 0.1667, 0.1709], ["C", 0.5, 0.5, 0.1709], ["C", 0.6667, 0.8333, 0.1709], ["C", 0.5, 1.0, 0.1709], ["C", 0.6667, 0.3333, 0.1709], ["C", 0.8333, 0.6667, 0.1709], ["C", 0.8333, 0.1667, 0.1709], ["Si", 1.0, 0.5, 0.2104], ["Si", 0.1667, 0.8333, 0.2104], ["Si", 0.0, 0.0, 0.2104], ["Si", 0.1667, 0.3333, 0.2104], ["Si", 0.3333, 0.6667, 0.2104], ["Si", 0.3333, 0.1667, 0.2104], ["Si", 0.5, 0.5, 0.2104], ["Si", 0.6667, 0.8333, 0.2104], ["Si", 0.5, 1.0, 0.2104], ["Si", 0.6667, 0.3333, 0.2104], ["Si", 0.8333, 0.6667, 0.2104], ["Si", 0.8333, 0.1667, 0.2104], ["C", 0.1667, 0.6667, 0.2236], ["C", 0.3333, 0.0, 0.2236], ["C", 0.1667, 0.1667, 0.2236], ["C", 0.3333, 0.5, 0.2236], ["C", 0.5, 0.8333, 0.2236], ["C", 0.5, 0.3333, 0.2236], ["C", 0.6667, 0.6667, 0.2236], ["C", 0.8333, 0.0, 0.2236], ["C", 0.6667, 0.1667, 0.2236], ["C", 0.8333, 0.5, 0.2236], ["C", 0.0, 0.8333, 0.2236], ["C", 0.0, 0.3333, 0.2236], ["H", 0.1667, 0.6667, 0.246], ["H", 0.3333, 0.0, 0.246], ["H", 0.1667, 0.1667, 0.246], ["H", 0.3333, 0.5, 0.246], ["H", 0.5, 0.8333, 0.246], ["H", 0.5, 0.3333, 0.246], ["H", 0.6667, 0.6667, 0.246], ["H", 0.8333, 0.0, 0.246], ["H", 0.6667, 0.1667, 0.246], ["H", 0.8333, 0.5, 0.246], ["H", 0.0, 0.8333, 0.246], ["H", 0.0, 0.3333, 0.246], ["O", 0.4976, 0.0118, 0.6067], ["Zn", 0.6084, 0.519, 0.8208], ["Zn", 0.4791, 0.2102, 0.7821], ["Zn", 0.114, 0.8856, 0.6912], ["O", 0.7878, 0.6769, 0.7194], ["O", 0.5558, 0.8187, 0.869], ["O", 0.5793, 0.7294, 0.9177], ["O", 0.9235, 0.1465, 0.8053], ["Zn", 0.6455, 0.2146, 0.8439], ["Zn", 0.1644, 0.0007, 0.6327], ["O", 0.0006, 0.5012, 0.608], ["O", 0.0025, 0.5046, 0.9648], ["O", 0.2684, 0.8742, 0.709], ["O", 0.4681, 0.558, 0.7562], ["Zn", 0.3253, 0.9679, 0.9467], ["Zn", 0.8083, 0.9322, 0.7875], ["O", 0.4605, 0.0136, 0.8511], ["O", 0.3521, 0.494, 0.6525], ["O", 0.1674, 0.3409, 0.965], ["Zn", 0.0081, 0.6728, 0.6359], ["O", 0.3983, 0.7902, 0.7597], ["O", 0.6549, 0.3163, 0.9653], ["Zn", 0.6591, 0.999, 0.6293], ["O", 0.0753, 0.7743, 0.8367], ["Zn", 0.2651, 0.8632, 0.7521], ["Zn", 0.5719, 0.9295, 0.7369], ["Zn", 0.0114, 0.5367, 0.7429], ["O", 0.7536, 0.1175, 0.8551], ["O", 0.4863, 0.493, 0.9658], ["Ga", 0.5309, 0.8457, 0.9414], ["O", 0.7887, 0.5844, 0.8052], ["O", 0.9486, 0.2095, 0.7045], ["Zn", 0.9948, 0.3367, 0.9471], ["O", 0.8142, 0.9868, 0.6652], ["Zn", 0.2622, 0.9224, 0.8475], ["O", 0.0585, 0.9922, 0.7183], ["Zn", 0.1509, 0.3479, 0.8921], ["O", 0.6096, 0.4712, 0.9182], ["O", 0.6473, 0.6659, 0.6544], ["O", 0.6615, 0.8345, 0.9663], ["O", 0.5015, 0.9902, 0.9666], ["Zn", 0.6712, 0.5038, 0.6292], ["O", 0.6213, 0.8258, 0.8056], ["O", 0.3387, 0.1563, 0.9634], ["Zn", 0.7694, 0.1675, 0.7859], ["O", 0.0104, 0.8444, 0.6573], ["Zn", 0.6436, 0.4949, 0.8795], ["Zn", 0.9829, 0.7491, 0.7991], ["O", 0.2723, 0.4913, 0.8041], ["Zn", 0.3144, 0.3812, 0.8338], ["O", 0.8262, 0.6635, 0.9648], ["Zn", 0.4992, 0.3322, 0.9443], ["O", 0.8326, 0.6719, 0.6074], ["O", 0.6632, 0.828, 0.6072], ["O", 0.4924, 0.7733, 0.7071], ["O", 0.6468, 0.0375, 0.9179], ["Ga", 0.3169, 0.3206, 0.6321], ["Zn", 0.6155, 0.5277, 0.7385], ["Zn", 0.9838, 0.6611, 0.9456], ["O", 0.3298, 0.1691, 0.6071], ["O", 0.9599, 0.3211, 0.9071], ["Zn", 0.1455, 0.1474, 0.946], ["O", 0.8348, 0.1632, 0.6078], ["Zn", 0.336, 0.3826, 0.7752], ["Zn", 0.3614, 0.6202, 0.7332], ["O", 0.3084, 0.0485, 0.7681], ["Zn", 0.8789, 0.433, 0.8917], ["Zn", 0.4366, 0.03, 0.6884], ["Zn", 0.609, 0.9338, 0.8355], ["Zn", 0.8357, 0.349, 0.6345], ["Ga", 0.4952, 0.6639, 0.6297], ["O", 0.3374, 0.6618, 0.6069], ["O", 0.1757, 0.3365, 0.6073], ["O", 0.0038, 0.3512, 0.6556], ["Ga", 0.996, 0.7617, 0.8728], ["O", 0.8381, 0.1755, 0.9664], ["O", 0.7252, 0.3782, 0.868], ["O", 0.992, 0.9971, 0.608], ["O", 0.1678, 0.8359, 0.6079], ["O", 0.6293, 0.3629, 0.7568], ["O", 0.0568, 0.7174, 0.7606], ["Ga", 0.0178, 0.4022, 0.6926], ["O", 0.3699, 0.8575, 0.9192], ["O", 0.1809, 0.6739, 0.6556], ["O", 0.1529, 0.1683, 0.653], ["O", 0.6597, 0.3253, 0.607], ["O", 0.829, 0.5151, 0.6536], ["O", 0.4978, 0.509, 0.8554], ["Zn", 0.9993, 0.1761, 0.6301], ["Zn", 0.4602, 0.6223, 0.8832], ["Zn", 0.6634, 0.2995, 0.7208], ["O", 0.7607, 0.0349, 0.7565], ["O", 0.0011, 0.9992, 0.9654], ["O", 0.3534, 0.0204, 0.6532], ["Zn", 0.6712, 0.1648, 0.9478], ["Zn", 0.9424, 0.1367, 0.8442], ["O", 0.8074, 0.7019, 0.8774], ["Zn", 0.1462, 0.0672, 0.7579], ["O", 0.3557, 0.6805, 0.9645], ["Zn", 0.7814, 0.427, 0.7853], ["O", 0.5005, 0.8242, 0.65], ["O", 0.6459, 0.2225, 0.8037], ["Zn", 0.8165, 0.1208, 0.8944], ["O", 0.9147, 0.0186, 0.881], ["O", 0.1608, 0.933, 0.8829], ["Zn", 0.2962, 0.7233, 0.6885], ["O", 0.1547, 0.824, 0.965], ["Zn", 0.5005, 0.9536, 0.8868], ["O", 0.1474, 0.2589, 0.8565], ["O", 0.4344, 0.3432, 0.8059], ["Zn", 0.7958, 0.5563, 0.6903], ["Zn", 0.2097, 0.6749, 0.9105], ["Zn", 0.4395, 0.6838, 0.7887], ["O", 0.1705, 0.5405, 0.7152], ["Zn", 0.94, 0.8029, 0.7416], ["O", 0.579, 0.4136, 0.7035], ["Zn", 0.0764, 0.3468, 0.792], ["O", 0.223, 0.237, 0.9127], ["O", 0.0154, 0.6357, 0.9037], ["O", 0.4864, 0.3294, 0.6473], ["Zn", 0.6669, 0.647, 0.9417], ["Zn", 0.1262, 0.0902, 0.884], ["O", 0.8787, 0.4363, 0.7107], ["O", 0.1411, 0.2487, 0.7613], ["Zn", 0.7363, 0.8329, 0.8851], ["O", 0.964, 0.9023, 0.7779], ["Ga", 0.5067, 0.1744, 0.6322], ["Zn", 0.8386, 0.8293, 0.6345], ["Zn", 0.3334, 0.8383, 0.6319], ["Zn", 0.6348, 0.8098, 0.6791], ["Zn", 0.7566, 0.1236, 0.6834], ["Zn", 0.9549, 0.1726, 0.7428], ["O", 0.4979, 0.508, 0.6062], ["O", 0.6654, 0.1688, 0.6522], ["O", 0.9327, 0.3797, 0.7724], ["O", 0.2791, 0.5411, 0.9062], ["Zn", 0.014, 0.0799, 0.6851], ["Zn", 0.496, 0.4713, 0.6757], ["Zn", 0.1698, 0.5089, 0.6335], ["Zn", 0.3351, 0.5094, 0.9443], ["O", 0.6033, 0.0978, 0.7116]]}, "definitions": "The barrier for holes is the channel's valence edge less the insulator's, and that for electrons is the insulator's conduction edge less the channel's. By our own rule, the glass's valence edge passes over one filled level for every 20 anions, which in oxides usually puts it 0.2 to 0.7 eV under the highest, and with nitrogen can put it further. Its conduction edge passes over up to as many empty levels that are spread over fewer than ten atoms.", "run_times": ["r²SCAN and HSE06 on the channel's crystal (8 atoms): 8 s on 16 vCPUs (Intel Xeon).", "melt, quench and vibrations of the glass with PET-MAD, 6 runs (131 atoms): 1,532 to 5,170 s each on 4 vCPUs (AMD EPYC, Intel Xeon).", "r²SCAN relaxation of the glass in the DFT code, 6 runs (131 atoms): 187 to 1,003 s each on 16 vCPUs (AMD EPYC, Intel Xeon).", "levels of the glass in the DFT code, once with HSE06 and twice with dielectric-dependent PBE0, 6 runs (131 atoms): 828 to 1,138 s each on 16 vCPUs (Intel Xeon).", "melt and quench of the insulator on the channel with PET-MAD, 10 runs (309 atoms): 700 to 1,623 s each on 16 vCPUs (AMD EPYC, Intel Xeon).", "r²SCAN relaxation of the stack in the DFT code, 10 runs (405 atoms): 390 to 910 s each on 16 vCPUs (AMD EPYC, Intel Xeon)."]}